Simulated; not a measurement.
{"formula": "CaMo2B6", "space_group": "Immm", "property": "plasma frequency and Fermi velocity", "method": {"name": "r²SCAN", "program": "The DFT code and BoltzTraP2 26.3.1", "known_error": "In our tests on 28 metals, its plasma frequencies missed the measured ones by 13% in the median and were mostly too high, most of all in the magnets Fe and FeSn, at 1.7 and 2.6 times the measured."}, "notes": ["BoltzTraP2 interpolated the bands from 372 irreducible k-points. The sums over the Fermi surface are at 300 K, without spin–orbit coupling. The plasma frequency is Drude's, unscreened. All electrons are taken to have one mean free path λ, which isn't calculated. Correlations that make electrons heavier are left out."], "structure": {"cell": {"a": 3.117, "b": 7.079, "c": 8.476}, "sites": [["Ca", "2a", 0, 0, 0], ["Mo", "4j", 0.5, 0, 0.3416], ["B", "4h", 0, 0.1575, 0.5], ["B", "8l", 0, 0.2382, 0.3052]], "relaxed_in": "r²SCAN", "starting_structure": "a calculated one from the Alexandria database"}, "values": {"plasma_frequency_eV": 4.88, "rms_fermi_velocity_1e5_m_per_s": 5.37, "resistivity_times_mean_free_path_1e-16_ohm_m2": 11.9, "lowest_plasma_frequency_eV": 4.62, "highest_plasma_frequency_eV": 5.33, "resistivity_times_mean_free_path_along_best_axis_1e-16_ohm_m2": 9.78, "resistivity_times_mean_free_path_along_worst_axis_1e-16_ohm_m2": 14.0}, "ground_state": {"method": "r²SCAN", "program": "dft", "energy_above_hull_meV_per_atom": 77, "magnetic_order": "none"}, "notes_on_the_results": {"notes": ["The plasma frequency is 5.33 eV along b, 4.66 along c and 4.62 along a, with a root mean square of 4.88. On their own k-mesh, these sums have 0.33 states per eV and atom at the Fermi level.", "The resistivity times λ is 9.78 × 10⁻¹⁶ Ω m² along b, 12.6 along a and 14.0 along c, with a harmonic mean of 11.9."]}, "run_times": {"this_property": ["r²SCAN single point with band energies, 3 runs (9 atoms, 640 k-points): from 7 s (bands at 154 k-points) to 9 s (bands at 320 k-points) on 16 vCPUs (AMD EPYC), summing to 24 s.", "BoltzTraP2, band interpolation and Boltzmann transport, 2 runs (9 atoms, 4 bands): 7 s (154 irreducible k-points) and 8 s (372 irreducible k-points) on 4 vCPUs (AMD EPYC).", "Together these used 7.4 vCPU-minutes."]}}